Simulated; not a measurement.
{"formula": "La2RuC4", "space_group": "Ibam", "property": "Mössbauer parameters", "of": {"nucleus": "99Ru"}, "method": {"name": "r²SCAN", "program": "dft", "known_error": "In our tests its isomer shifts missed 11 measured ones by 0.06 mm/s on average, of a range of 1.9."}, "notes": ["The parameters are for atoms at rest. Velocities are for the γ ray of 89.4 keV. The coupling is eQVzz, for the excited level's tabulated quadrupole moment Q of +231 mb (Stone, IAEA, INDC(NDS)-0833, 2021).", "The isomer shift is against Ru metal, from the density at the nucleus by a straight line that is fitted to the measured shifts of 11 sites. Four of those are complex ions, which we calculated in salts of our own choice. We haven't compared this nucleus's calculated couplings with measured ones."], "structure": {"cell": {"a": 7.919, "b": 10.237, "c": 5.466}, "sites": [["La", "8j", 0.152, 0.3497, 0], ["Ru", "4a", 0, 0, 0.25], ["C", "8j", 0.1687, 0.0729, 0], ["C", "8j", 0.1714, 0.6203, 0]], "relaxed_in": "r²SCAN", "starting_structure": "a calculated one from the Alexandria database"}, "values": {"sites": {"Ru": {"isomer_shift_mm_per_s": -0.24, "quadrupole_coupling_mm_per_s": 0.77, "Vzz_1e21_V_per_m2": 9.95, "asymmetry": 0.5, "Vzz_axis": "along b"}}}, "ground_state": {"method": "r²SCAN", "program": "dft", "energy_above_hull_meV_per_atom": 19, "magnetic_order": "none"}, "notes_on_the_results": {"notes": ["By Löwdin's projections, Ru's d orbitals hold 7.12 electrons, and dxy + dx²−y² − (dxz + dyz)/2 − dz² is −0.26, with z along the axis of Vzz. These counts move charge from anions to cations, so they compare only between sites with like neighbours, and to about 0.03 electron. A positive imbalance makes Vzz more positive, but uneven p orbitals, which aren't counted, often outweigh it."]}, "run_times": {"this_property": ["r²SCAN single point with electric field gradients, 2 runs (14 atoms): 8 s (500 k-points) and 17 s (864 k-points) on 16 vCPUs (AMD EPYC).", "r²SCAN single point (14 atoms, 500 k-points): 14 s on 16 vCPUs (AMD EPYC).", "Together these used 10 vCPU-minutes."]}}